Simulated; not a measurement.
{"formula": "Sr3Pt8Bi", "space_group": "R3m", "property": "optical response and colour of a metal", "method": {"name": "r²SCAN", "program": "dft", "known_error": "In our tests on 21 metals, its reflectance near 633 nm missed the measured one by 4 percentage points in the median, but by 19 to 28 in copper, TiN and AuAl₂, and in an earlier test by 38 in VN."}, "notes": ["The spectrum is that of independent particles, without local fields or spin–orbit coupling. The free electrons' damping isn't calculated, but taken as 0.1 eV. The transitions between bands are smeared by 0.1 eV, and their lifetimes, which would smooth peaks and dips, are left out.", "A reflectance is a flat surface's at normal incidence, and the colour is that of its mirror reflection in daylight. They and ε are means over polarisations. The film is free-standing and has that mean ε, and the sunlight is AM1.5G. The sphere is far smaller than the wavelength, and a value for a range is a mean over photon energy.", "The lowest plasmon is taken as the first energy at which ε₁ rises through zero with an ε₂ under 2, or under 5 if that zero is sharp."], "values": {"unscreened_plasma_energy_of_free_electrons_eV": 3.21, "least_unscreened_plasma_energy_over_polarisations_eV": 2.81, "polarisation_of_plasmon_and_onset": "across c", "lowest_plasmon_eV": null, "interband_onset_eV": null, "reflectance_percent": {"450 nm": 53, "550 nm": 51, "633 nm": 53, "650 nm": 54}, "permittivity_at_633_nm": {"ε1": 0.62, "ε2": 20}, "interband_ε2": {"0.5 eV": 74, "0.75 eV": 57, "1 eV": 37, "1.25 eV": 23, "1.5 eV": 20, "2 eV": 20, "3 eV": 14, "5 eV": 6.6}, "colour_CIELAB": {"L*": 77, "a*": 1, "b*": -1, "C*": 1}, "sunlight_absorbed_by_an_opaque_piece_percent": 42, "daylight_through_a_10_nm_film_percent": 23, "width_of_hyperbolic_range_eV": 0.0, "absorption_of_a_small_sphere_in_water_um2_per_um3": {"400 to 700 nm": 15, "700 to 1350 nm": 5.8}, "mean_interband_ε2_from_800_to_2500_nm": 39}, "structure": {"cell": {"a": 5.538, "c": 26.852}, "sites": [["Sr", "3a", 0, 0, 0], ["Sr", "3a", 0, 0, 0.1275], ["Sr", "3a", 0, 0, 0.5089], ["Pt", "3a", 0, 0, 0.3128], ["Pt", "3a", 0, 0, 0.8144], ["Pt", "9b", 0.1652, 0.8348, 0.3983], ["Pt", "9b", 0.1661, 0.8339, 0.8974], ["Bi", "3a", 0, 0, 0.6404]], "relaxed_in": "r²SCAN", "starting_structure": "a calculated one from the Alexandria database"}, "ground_state": {"method": "r²SCAN", "program": "dft", "energy_above_hull_meV_per_atom": 40, "magnetic_order": "none"}, "notes_on_the_results": {"notes": ["The free electrons' plasma energy is 3.21 eV (3.4 across c and 2.8 along c). The plasmon is given for light polarised across c, where the crystal conducts best. That polarisation's ε₁ first rises through zero at 1.48 eV, but with an ε₂ of 19 that is too damped to count as a plasmon. That polarisation has no plasmon up to 24 eV.", "For light polarised across c, the ε₂ of the transitions between bands is already over 1 at 0.3 eV, the lowest energy that is looked at, so no onset is given.", "At 633 nm, by axis, ε is 1.7 + 20i across c and −1.6 + 21i along c. Depending on the polarisation, it reflects 52% across c and 56% along c, a contrast of 4 points.", "The absorption of a small sphere of it in water has no strong, clear peak between 0.5 and 5 eV, but rises to 73 μm² per μm³ by 5 eV. The sphere's plasmon needs ε₁ near −3.5 and a small ε₂.", "From 2.37 eV to 2.78 eV, ε₁ is negative for one polarisation and positive for another, and that is the widest of several such stretches. But to count as hyperbolic it has to be larger in size than ε₂ in both, and no such range is 0.05 eV wide. Within that stretch it comes nearest at 2.48 eV, where ε is −2.1 + 19i across c and 1.9 + 18i along c."]}, "run_times": {"this_property": ["r²SCAN single point with independent-particle optics (12 atoms, 256 k-points, 220 bands, k·p interpolation between the k-points): 3.0 min on 4 vCPUs (AMD EPYC)."]}}